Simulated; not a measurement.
{"formula": "Bi3NbO7", "space_group": "C222_1", "property": "elastic stiffness", "method": {"name": "r²SCAN, from the stresses under small strains with the atoms relaxed, at 0 K", "program": "dft", "known_error": "In our tests of r²SCAN on semiconductors and insulators without moments, the bulk modulus was typically 6% from the measured one (167 crystals), and the shear modulus 4%, mostly too high (57)."}, "notes": ["The values leave out spin–orbit coupling.", "The remaining notes are on the crystal's structure and ground state.", "With spin–orbit coupling a gap in r²SCAN is usually too narrow, so it needn't be nearer the real one than the gap without."], "caution": "Some of these results are doubtful; see the notes after them.", "values": {"bulk_modulus_GPa": null, "shear_modulus_GPa": null, "young_modulus_GPa": null, "poisson_ratio": null, "elastically_stable": null, "elastic_constants_GPa": null, "density_g_per_cm3": 8.44}, "structure": {"cell": {"a": 7.881, "b": 10.914, "c": 7.612}, "sites": [["Bi", "4a", 0.049, 0, 0], ["Bi", "8c", 0.2381, 0.2564, 0.7586], ["Nb", "4a", 0.5067, 0, 0], ["O", "4b", 0, 0.1354, 0.25], ["O", "4b", 0, 0.5543, 0.25], ["O", "4b", 0, 0.8622, 0.25], ["O", "8c", 0.1601, 0.3701, 0.0537], ["O", "8c", 0.2039, 0.3849, 0.4616]], "relaxed_in": "r²SCAN", "starting_structure": "a calculated one from the Alexandria database"}, "ground_state": {"method": "r²SCAN", "program": "dft", "energy_above_hull_meV_per_atom": 17, "magnetic_order": "none"}, "notes_on_the_results": {"notes": ["A strain of about 1% moves atoms by up to 0.38 Å, and that cell ends about 8 meV per atom below the relaxed crystal. So the crystal is unstable, or only a small barrier keeps it from a lower structure, and there are no reliable elastic constants. Atoms of the site O1, counting that element's sites in the structure's order, move furthest, one of them roughly along [1−1−2], under the strain ε₃ = +1%, ε₆ = −1.5% (x along a and y in the plane of a and b).", "A linear fit to the stresses all the same gives, in GPa, C₁₁ = 173, C₁₂ = 74.8, C₁₃ = 66.2, C₂₂ = 142, C₂₃ = 67.7, C₃₃ = 195, C₄₄ = 79.8, C₅₅ = 29.3, C₆₆ = 45.9 (atoms relaxed under strains of about 1%, x along a and y in the plane of a and b). Hill's mean of those gives a bulk modulus of 102 GPa and a shear modulus of 48.3 GPa. These numbers may be far off, and don't count as results.", "That fit includes the lower structure's stress, so its numbers aren't this crystal's.", "The remaining notes are on the crystal's structure and ground state.", "The crystal lies 17 meV per atom above another structure of this formula, one built by analogy with a form of Sm₃NbO₇, in space group P-1.", "Without spin–orbit coupling, a wide gap in r²SCAN of an oxide of Bi is typically within about 10% of the measured edge of absorption."]}, "run_times": {"this_property": ["r²SCAN relaxation in a fixed cell for the elastic constants, 6 runs (22 atoms, 60 k-points): from 44 s (6 steps) to 82 s (11 steps) on 16 vCPUs (AMD EPYC), summing to 5.8 min."]}}